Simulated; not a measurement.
{"formula": "MgPd2Au2", "space_group": "C2/m", "property": "electric field gradients and quadrupole couplings", "method": {"name": "r²SCAN", "program": "our DFT code", "known_error": "These runs use's own PAW data, which differ from the ground state's."}, "notes": ["The gradients are for atoms at rest. Vzz is the tensor's principal value of largest size. A coupling is the size of eQVzz/h, for the isotope's tabulated quadrupole moment Q (Stone, IAEA, INDC(NDS)-0833, 2021). A site's number counts its element's sites in the structure's order.", "Spin–orbit coupling is left out, which can move the gradients at and beside Au. In our tests it moved some heavy elements' by next to nothing, and Bi's in Bi₂Se₃ by over half."], "caution": "Some of these results are doubtful; see the notes after them.", "values": {"sites": {"Mg": {"Vzz_1e21_V_per_m2": 0.14, "asymmetry": 0.97, "isotope": "25Mg", "quadrupole_coupling_size_MHz": 0.685, "highest_NQR_line_MHz": 0.182}, "Pd1": {"Vzz_1e21_V_per_m2": -2.64, "asymmetry": 0.89, "isotope": "105Pd", "quadrupole_coupling_size_MHz": 42.1, "highest_NQR_line_MHz": 11.3}, "Pd2": {"Vzz_1e21_V_per_m2": -2.53, "asymmetry": 0.85, "isotope": "105Pd", "quadrupole_coupling_size_MHz": 40.3, "highest_NQR_line_MHz": 10.9}, "Au1": {"Vzz_1e21_V_per_m2": 4.61, "asymmetry": 0.62, "Vzz_axis": "at 41° to its shortest bond (to Pd)", "isotope": "197Au", "quadrupole_coupling_size_MHz": 61.0, "highest_NQR_line_MHz": 32.4}, "Au2": {"Vzz_1e21_V_per_m2": 5.49, "asymmetry": 0.79, "Vzz_axis": "at 63° to its shortest bond (to Au)", "isotope": "197Au", "quadrupole_coupling_size_MHz": 72.6, "highest_NQR_line_MHz": 39.9}}}, "structure": {"cell": {"a": 8.96, "b": 4.017, "c": 9.013, "beta": 90}, "sites": [["Mg", "4i", 0.2463, 0, 0.2458], ["Pd", "4i", 0.3512, 0, 0.9491], ["Pd", "4i", 0.4509, 0, 0.6512], ["Au", "4i", 0.053, 0, 0.8513], ["Au", "4i", 0.15, 0, 0.5498]], "relaxed_in": "r²SCAN", "starting_structure": "a calculated one from the Alexandria database"}, "ground_state": {"method": "r²SCAN", "program": "our DFT code", "energy_above_hull_meV_per_atom": 41, "magnetic_order": "none"}, "notes_on_the_results": {"notes": ["By Löwdin's projections in our DFT code, Au1's d orbitals hold 9.77 electrons, and dxy + dx²−y² − (dxz + dyz)/2 − dz² is +0.01, with z along the axis of Vzz; Au2's d orbitals hold 9.78 electrons, and dxy + dx²−y² − (dxz + dyz)/2 − dz² is 0.00, with z along the axis of Vzz. These counts move charge from anions to cations, so they compare only between sites with like neighbours, and to about 0.03 electron. A positive imbalance makes Vzz more positive, but uneven p orbitals, which aren't counted, often outweigh it.", "The gradient at Pd1 and Pd2 is what is left of large parts that cancel. In our repeats of gradients over 0.3 × 10²¹ V/m² that passed our other checks, our DFT code's and VASP's sizes differed by over a quarter at 3 of 36 sites of Pd.", "The gradient at Au1 and Au2 is less sure than the known error says. Those of linear gold(I) were 11 to 38% too small, and those of square-planar gold(III) up to 1.9 mm/s off, most of all where the measured one is near zero.", "At Mg, Pd1 and Pd2, a coarser mesh of k-points may change the gradient by up to a quarter, or by 0.04 × 10²¹ V/m² where it is small.", "Where the asymmetry is near 1, Vzz's sign and axis say little."]}, "run_times": {"this_property": ["Our DFT code, r²SCAN single point with electric field gradients (10 atoms, 2,430 k-points): 23 s on 16 vCPUs (AMD EPYC).", "Our DFT code, r²SCAN single point with electric field gradients on a coarser k-mesh as a check (10 atoms, 1,176 k-points): 94 s on 4 vCPUs (Intel Xeon).", "Our DFT code, r²SCAN single point (10 atoms, 576 k-points): 18 s on 16 vCPUs (AMD EPYC).", "Together these used 17 vCPU-minutes."]}}